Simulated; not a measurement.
{"formula": "Rb2HfH6", "space_group": "Ama2", "property": "refractive index and optical absorption", "method": {"name": "r²SCAN by independent particles, moved to HSE06's gap, without excitons, local fields, phonons or spin–orbit coupling", "program": "dft", "known_error": "In our tests on 54 crystals with direct gaps over 1.2 eV, it missed the refractive index measured below the gap by 3% on average, while Abbe numbers were about a quarter too high, and absorption near the edge was often only half the measured."}, "notes": ["Coordinates of k are in the reciprocal axes of the conventional cell.", "The remaining notes are on the crystal's structure and ground state.", "The gap in r²SCAN is typically 20 to 30% too narrow, by our tests."], "structure": {"cell": {"a": 6.415, "b": 11.886, "c": 6.711}, "sites": [["Rb", "8c", 0.0021, 0.1631, 0], ["Hf", "4b", 0.25, 0.4631, 0.0313], ["H", "4a", 0, 0, 0.3247], ["H", "4b", 0.25, 0.3242, 0.1751], ["H", "4b", 0.25, 0.3375, 0.8416], ["H", "4b", 0.25, 0.4881, 0.3175], ["H", "8c", 0.0512, 0.0895, 0.5896]], "relaxed_in": "r²SCAN", "starting_structure": "a guess, made by putting other elements into another crystal's structure, and relaxing or resizing it with learned potentials"}, "values": {"refractive_index_at_long_wavelengths": 1.88, "electronic_permittivity": 3.54, "refractive_index_at_589_nm": 1.94, "refractive_index_at_589_nm_by_polarisation": {"along a": 1.99, "along b": 1.9, "along c": 1.91}, "birefringence_at_long_wavelengths": 0.075, "birefringence_at_589_nm": 0.088, "abbe_number": 23, "onset_of_direct_absorption_at_1_per_μm_eV": 4.3, "onset_above_band_gap_eV": 0.25, "onset_of_direct_absorption_at_10_per_μm_eV": 4.55, "direct_absorption_at_589_nm_per_μm": 0, "efficiency_of_an_ideal_solar_cell_0.5_μm_thick_by_direct_absorption_percent": 0.0}, "ground_state": {"method": "r²SCAN", "program": "dft", "energy_above_hull_meV_per_atom": 0, "magnetic_order": "none"}, "notes_on_the_results": {"notes": ["Every transition is moved up by 0.64 eV, which makes the least direct gap 4.05 eV, as in HSE06. That is also its band gap.", "The transition across r²SCAN's least direct gap, at the zone-boundary point k = (0, 1, 0), is weak: its Kane energy 2|p|²/m is 0.29 eV, as a mean over polarisations (0.00 along a, 0.00 along b and 0.86 along c). The first transition at that point whose mean Kane energy is 1 eV or more lies 0.98 eV higher.", "Some polarisation reaches 1 per μm at 4.09 eV, and at 4.63 eV all of them do, a spread of 0.54 eV. By axis, it is first reached at 4.63 eV along a, 4.39 eV along b and 4.09 eV along c.", "Up to 11 eV, the mean ε₂, smoothed by 0.1 eV, has peaks of 3.7 at 5.3 eV and 4.5 at 6.2 eV.", "The onsets share the error of HSE06's gap. In our tests on crystals other than halides to which it gave 4 to 6 eV, HSE06 missed 14 measured band gaps by 0.4 eV on average, nearly always too narrow, and 28 edges of absorption by as much, either way.", "The remaining notes are on the crystal's structure and ground state.", "The crystal's relaxation began in space group Cc with 18 atoms in the primitive cell, and ended within 0.03 Å of the higher symmetry of space group Ama2."]}, "run_times": {"this_property": ["HSE06 single point with band energies (18 atoms, 3×3×3 k-mesh, bands at 3 k-points): 24 s on 16 vCPUs (Intel Xeon).", "r²SCAN single point with independent-particle optics (18 atoms, 72 k-points, 36-point k-mesh for the optics, 115 bands, k·p interpolation between the k-points): 2.2 min on 4 vCPUs (Intel Xeon).", "r²SCAN single point with independent-particle optics (18 atoms, 72 k-points, 1 k-point for the optics, 39 empty bands): 48 s on 4 vCPUs (Intel Xeon).", "Together these used 19 vCPU-minutes."]}}